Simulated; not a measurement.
{"formula": "BaCu2GeS4", "space_group": "P3_121", "property": "formation and cohesive energy", "units": {"formation energy": "eV per atom", "cohesive energy": "eV per atom"}, "notes": ["These energies are for 0 K, without zero-point motion, and without spin–orbit coupling unless their method names it.", "The starting structure is a measured one from the Crystallography Open Database, with 24 atoms in the primitive cell.", "A method without structure_from relaxed the crystal itself. Its time sums all of its runs on this crystal, with any search of magnetic orders. A method with structure_from starts from that ground state, whose runs its time leaves out, and so does one with relaxed_again_from, which then relaxes the crystal by its own method. Runs on elements and free atoms, which many crystals share, are mostly left out too. Machines differ, so like runs' times can differ severalfold. K-points are counted before symmetry."], "calculated": {"the local density approximation": [{"method": "LDA", "program": "our DFT code", "notes": ["Its PAW files were made for PBE, and in tests two programs' LDA formation energies typically differed by 0.01 eV per atom, and by 0.02 in oxides."], "values": {"formation energy": -0.893}, "vCPU_hours": 0.48, "longest_run": "Our DFT code, LDA single point (24 atoms, 32 k-points, spin-polarised): 53 s on 4 vCPUs (AMD EPYC)"}], "GGAs": [{"method": "BLYP", "program": "our DFT code", "values": {"formation energy": -0.857}, "vCPU_hours": 0.71, "longest_run": "Our DFT code, BLYP relaxation (24 atoms, 72 k-points, 2 steps): 52 s on 16 vCPUs (AMD EPYC)"}, {"method": "PBE", "program": "VASP 6.6.1", "values": {"formation energy": -0.826}}, {"method": "PBE", "program": "our DFT code", "values": {"formation energy": -0.83}, "vCPU_hours": 0.61, "longest_run": "Our DFT code, PBE single point (24 atoms, 32 k-points, spin-polarised): 49 s on 4 vCPUs (AMD EPYC)"}, {"method": "PBEsol", "program": "our DFT code", "values": {"formation energy": -0.864}, "vCPU_hours": 0.35, "longest_run": "Our DFT code, PBEsol single point (24 atoms, 32 k-points, spin-polarised): 42 s on 4 vCPUs (AMD EPYC)"}, {"method": "PBEsol", "program": "VASP 6.6.1", "values": {"formation energy": -0.862}}, {"method": "revPBE", "program": "our DFT code", "values": {"formation energy": -0.776}, "vCPU_hours": 0.57, "longest_run": "Our DFT code, revPBE single point with band energies (24 atoms, 50 k-points, bands at 10 k-points): 47 s on 4 vCPUs (AMD EPYC)"}, {"method": "RPBE", "program": "our DFT code", "values": {"formation energy": -0.771}, "vCPU_hours": 0.75, "longest_run": "Our DFT code, RPBE single point with band energies (24 atoms, 50 k-points, bands at 10 k-points): 46 s on 4 vCPUs (AMD EPYC)"}], "GGAs with dispersion forces": [{"method": "BEEF-vdW", "program": "VASP 6.6.1", "values": {"formation energy": -0.85}}, {"method": "optB86b-vdW", "program": "VASP 6.6.1", "values": {"formation energy": -0.884}}, {"method": "optB88-vdW", "program": "VASP 6.6.1", "values": {"formation energy": -0.911}}, {"method": "PBE+D3", "program": "our DFT code", "values": {"formation energy": -0.849}, "vCPU_hours": 0.33, "longest_run": "Our DFT code, PBE+D3 single point (24 atoms, 32 k-points, spin-polarised): 49 s on 4 vCPUs (AMD EPYC)"}, {"method": "rev-vdW-DF2", "program": "VASP 6.6.1", "values": {"formation energy": -0.885}}, {"method": "revPBE+D3", "program": "our DFT code", "values": {"formation energy": -0.824}, "vCPU_hours": 0.46, "longest_run": "Our DFT code, revPBE+D3 single point (24 atoms, 32 k-points, spin-polarised): 54 s on 4 vCPUs (AMD EPYC)"}, {"method": "rVV10", "program": "VASP 6.6.1", "values": {"formation energy": -0.868}}, {"method": "vdW-DF-cx", "program": "VASP 6.6.1", "values": {"formation energy": -0.878}}, {"method": "vdW-DF2", "program": "VASP 6.6.1", "values": {"formation energy": -0.93}}, {"method": "vdW-DF3-opt2", "program": "VASP 6.6.1", "values": {"formation energy": -0.889}}], "meta-GGAs": [{"method": "LAK", "program": "VASP 6.6.1", "values": {"formation energy": -0.999}}, {"method": "MS2", "program": "VASP 6.6.1", "values": {"formation energy": -0.852}}, {"method": "revTPSS", "program": "VASP 6.6.1", "notes": ["In our tests this functional took one or more elements, which it isn't run on, to energies that seem too low by over 0.1 eV per atom. A compound could do the same."], "values": {"formation energy": -0.795}}, {"method": "r²SCAN", "program": "our DFT code", "values": {"formation energy": -0.968, "cohesive energy": 4.16}, "vCPU_hours": 0.46, "longest_run": "Our DFT code, r²SCAN single point (24 atoms, 72 k-points): 27 s on 4 vCPUs (AMD EPYC)"}, {"method": "r²SCAN", "program": "VASP 6.6.1", "values": {"formation energy": -0.971, "cohesive energy": 4.15}}, {"method": "r²SCAN", "program": "ABINIT 10.8.3", "values": {"formation energy": -0.956}}, {"method": "r²SCAN+D3", "program": "our DFT code", "values": {"formation energy": -0.969}, "vCPU_hours": 0.53, "longest_run": "Our DFT code, r²SCAN+D3 single point with band energies (24 atoms, 32 k-points, bands at 53 k-points): 49 s on 16 vCPUs (Intel Xeon)"}, {"method": "r²SCAN+D4", "program": "our DFT code", "values": {"formation energy": -0.968}, "vCPU_hours": 0.59, "longest_run": "Our DFT code, r²SCAN+D4 single point with band energies (24 atoms, 32 k-points, bands at 53 k-points): 45 s on 16 vCPUs (AMD EPYC)"}, {"method": "r²SCAN+rVV10", "program": "our DFT code", "values": {"formation energy": -0.976, "cohesive energy": 4.33}, "vCPU_hours": 0.38, "H100_GPU_hours": 0.0025, "longest_run": "Our DFT code, r²SCAN+rVV10 relaxation (24 atoms, 72 k-points, 2 steps): 2.8 min on 4 vCPUs (AMD EPYC 7R43)"}, {"method": "r²SCAN-L", "program": "VASP 6.6.1", "notes": ["In our tests this functional took one or more elements, which it isn't run on, to energies that seem too low by over 0.1 eV per atom. A compound could do the same."], "values": {"formation energy": -0.929}}, {"method": "SCAN", "program": "VASP 6.6.1", "values": {"formation energy": -0.957}}], "hybrid functionals": [{"method": "B3LYP", "program": "our DFT code", "values": {"formation energy": -0.996}, "vCPU_hours": 1.8, "longest_run": "Our DFT code, B3LYP single point with band energies (24 atoms, 36 k-points, bands at 3 k-points): 3.7 min on 16 vCPUs (AMD EPYC)"}, {"method": "HSE06", "program": "our DFT code", "values": {"formation energy": -0.977}, "vCPU_hours": 1.5, "longest_run": "Our DFT code, HSE06 relaxation (24 atoms, 9 k-points, 5 steps): 2.6 min on 16 vCPUs (Intel Xeon)"}, {"method": "HSE06+D3", "program": "our DFT code", "values": {"formation energy": -1.003}, "vCPU_hours": 1.5, "H100_GPU_hours": 0.0015, "longest_run": "Our DFT code, r²SCAN+rVV10 relaxation (24 atoms, 72 k-points, 2 steps): 2.8 min on 4 vCPUs (AMD EPYC 7R43)"}, {"method": "HSEsol", "program": "our DFT code", "values": {"formation energy": -1.002}, "vCPU_hours": 2.1, "longest_run": "Our DFT code, HSEsol relaxation (24 atoms, 9 k-points, 4 steps): 3.1 min on 16 vCPUs (AMD EPYC)"}, {"method": "PBE0", "program": "our DFT code", "values": {"formation energy": -0.991}, "vCPU_hours": 1.6, "longest_run": "Our DFT code, PBE0 single point with band energies (24 atoms, 36 k-points, bands at 3 k-points): 3.4 min on 16 vCPUs (AMD EPYC)"}, {"method": "r²SCAN0", "program": "our DFT code", "values": {"formation energy": -1.083}, "vCPU_hours": 1.7, "longest_run": "Our DFT code, r²SCAN0 single point with band energies (24 atoms, 36 k-points, bands at 3 k-points): 3.1 min on 16 vCPUs (AMD EPYC)"}, {"method": "r²SCANh", "program": "our DFT code", "values": {"formation energy": -1.015}, "vCPU_hours": 1.1, "longest_run": "Our DFT code, r²SCANh single point with band energies (24 atoms, 36 k-points, bands at 2 k-points): 80 s on 16 vCPUs (AMD EPYC)"}]}, "without_a_value": [{"methods": ["AM05 in VASP"], "why": "It ran, and gave no value of this that we count. Its report says: Elemental S couldn't be calculated in AM05, so there is no formation energy."}, {"methods": ["OFR2 in VASP"], "why": "Our set-up doesn't run it."}], "notes_on_the_results": {"notes": ["It was published in P3₁, but has P3₁21 within 0.1 Å."]}}